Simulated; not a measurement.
{"property": "capture of carriers at a defect's level", "host": "monoclinic ZrO₂", "formula": "ZrO2", "space_group": "P2_1/c", "defect": "Te on a site of O", "symbol": "Te_O", "level": "(+3/+2)", "lies_on": "site 2 of O's 2 kinds (3 Zr at a mean 2.09 Å in the crystal)", "method": "Every value is calculated by DFT, and not measured, in our plane-wave PAW DFT code. Each is under its method's name: the screened hybrid HSE06; DD-r²SCAN, which is r²SCAN with a share of 1/ε∞ = 0.206 of unscreened exact exchange; the middle-range hybrid HISS; or plain r²SCAN, whose gap is too narrow. The cell has 144 sites, on r²SCAN's lattice, with one mean-value k-point and smooth cutoffs centred on 510 eV (HSE06 and HISS) and 540 eV (DD-r²SCAN and r²SCAN). Each charge's start came from a search of many sites, shapes and spins in r²SCAN and HSE06. HSE06 relaxed those starts. To find two states that a downhill path joins, one charge's structure is then given the other charge and relaxed. Each method relaxed both states at those spins, and followed each along the line through the minima, with closed shells kept unpolarised. Lower electronic states were searched for at both minima's structures, and not at the other points. The points take a looser SCF tolerance than the default, which moved a test's energy by under 0.2 meV. Where the carrier leaves its orbital on the defect, the difference of the two curves is extended as a straight line. Levels have Kumagai and Oba's correction (Phys. Rev. B 89, 195205), and count from that method's own band edges. The ions beyond the cell are added, as a second vibration that a point charge displaces, to the relaxation energies, Huang–Rhys factors, light, barriers and cross-sections. Cross-sections follow Alkauskas, Yan and Van de Walle (Phys. Rev. B 90, 075202), on each method's anharmonic curves. All take HSE06's electron–phonon coupling with the bands within 26 meV of the edge, uncorrected for the cell's charge, and a point charge's Sommerfeld factor at HSE06's harmonic mean mass. That analysis is by our own code. There is no spin–orbit coupling, dispersion term, vibrational entropy or narrowing of the gap by vibrations.", "lab_check": {"result": "This kind missed most of the marks that were set before it was compared with measurements. Only its levels passed. The figures are HSE06's, mostly for Si, Ge and GaN, and no gate oxide or silicon nitride was checked.", "levels": "Passed in HSE06 and DD-r²SCAN, and missed in the other two. 55 of 57 were found, and missed by 0.13 eV on average (10% of the gap), and by up to 0.67. DD-r²SCAN's missed by 0.13, HISS's by 0.18 and r²SCAN's by 0.28. Differences within a host missed by 0.14 eV, which is 90% of their mean size, though those over 0.2 eV had the right sign in 93% of pairs. The only three in oxides (Ga₂O₃ and ZnO) were all about 0.4 eV too shallow (34 to 71% of their depth). HSE06's gaps of GaN and AlN are 8% too narrow, and the other hybrids' 5 to 16% too wide. Oxides' gaps may be further off.", "relaxation_energies": "Missed. 20 were too large by 0.17 eV on average (53% of the measured mean), as an offset and not a factor, and the other hybrids' were larger still. In GaN about 0.07 eV of that comes from how the measured ones are defined. Changes within a host were good to 28%, and those over 0.1 eV had the right sign in 96% of pairs. Ten phonon energies were 37% too low, largely as they leave out the ions beyond the cell.", "light": "Missed. All 16 energies were too low, by 0.45 eV on average (17%; DD-r²SCAN's missed by 12% and HISS's by 11%) and by up to 1.3 in ZnO, though changes over 0.2 eV within a host all had the right sign. Ten widths in GaN were within 11% on average, but their order was unreliable.", "cross_sections": "Missed badly. 30 of 44 got a value. The 16 that release under three times their relaxation energy were off by a median factor of 10, and by up to 10⁵. The other 14 were off by a median factor of about 6,000, and by up to 10¹⁰ or more, nearly all too low, as were all 7 at attractive centres.", "barriers": "Missed. The cross-sections' own had a value for only 11, which missed by 0.02 eV on average, or as much as their size. Of the 16 classical barriers on the curves, 8 were under 0.1 eV, and the rest were 0.12 to 2.3 eV. So a high barrier or a small cross-section here doesn't show that the real capture is slow."}, "known_error": "A random sample, of 69 levels of 25 defects, was repeated in HSE06 in a cell about twice as large, at one k-point. In gaps over 2 eV the levels moved by 0.3% of the gap on average, the relaxation energies by 1.5% of their mean and the barriers by 5% of theirs. In narrower gaps those were 1.3%, 7% and 27%, the last mostly in a few cases. Cross-sections typically moved under twofold, but at worst by over 10⁵ (in Ge). By the later, fuller set of those repeats, about one in nine distances between the minima, and one in seven Huang–Rhys factors, moved by 10% or more. Searching 26 crossings in all coordinates changed their barriers by about 20% of their mean, and lowered 5 by over 0.1 eV. In a small cell, VASP's HSE06 repeated 172 sums of the two relaxation energies to 0.3% of their mean in the wider gaps, and to 0.5% in the narrower. In one more it ended in another electronic state, and was 55% higher. A barrier that rests on an extended curve is rough. Searching 47 defects again, with three times the random moves, found a state that was over 0.1 eV lower at 5 of their 154 stable charges (3%), all in oxides.", "definitions": "Q is the mass-weighted distance along the straight line from the higher charge's minimum (x = 0) to the lower's (x = 1). A charge's relaxation energy is its energy at the other's structure above its own minimum. Its phonon energy is from the cell's curvature along Q about that minimum, and its Huang–Rhys factor counts the phonons in its relaxation. A barrier on the curves is the least classical energy at which the two states meet, with the carrier at its band's edge. Tunnelling or a crossing off the line can make a real activation energy far lower, and a repulsive centre's field adds to it. Marcus's is (released − λ)²/4λ, for the mean relaxation energy λ, where the two are within twofold. A capture is inverted if it releases more than the final charge's relaxation energy. Light's energies are vertical ones, between the level and that band's edge. They're given where they lie in the gap and both charges keep the carrier on the defect, and don't show that it glows. A width is at half height, for a Gaussian. It takes one vibration along the line for all those in the cell, and so is narrower than they would give wherever soft and stiff ones both take part. A cross-section is for direct capture by many phonons alone, into one final structure, and is the coefficient over √(3kT/m), with the density-of-states mass. It leaves out capture through excited or hydrogen-like states, other vibrations, Auger capture and light, so a real one can be far larger. The carrier is taken to be in its band, though many oxides trap holes by themselves. A host's atom between the sites, with an empty site beside it, has sometimes just swung aside by about 1 Å, with its bonds whole. A small v is a vacancy.", "notes_with_values_in_HSE06_unless_they_name_another_method": ["In this host HSE06 traps a hole with no defect, about 0.18 eV from its band's edge. So a defect binds one only by as much as its level is deeper than that.", "Some of these results are doubtful; see the notes after them."], "band_gap_eV": {"HSE06": 5.29, "DD-r²SCAN": 6.01, "HISS": 6.14, "r²SCAN": 4.15}, "level_above_valence_band_eV": {"HSE06": 1.97, "DD-r²SCAN": 2.33, "HISS": 2.46, "r²SCAN": 1.3}, "distance_between_the_minima_u½Å": {"HSE06": 2.29, "DD-r²SCAN": 2.22, "HISS": 2.35, "r²SCAN": 2.08}, "longest_move_of_an_atom_Å": {"HSE06": 0.22, "DD-r²SCAN": 0.21, "HISS": 0.24, "r²SCAN": 0.16}, "part_of_each_relaxation_energy_from_ions_beyond_the_cell_eV": 0.27, "states": [{"charge": 3, "net_spin_μB": 1, "structure_in_HSE06": "One Te lies between the sites, with 4 O at 2.06 to 2.64 Å and 4 Zr at 2.68 to 3.06 Å.", "relaxation_energy_eV": {"HSE06": 0.89, "DD-r²SCAN": 0.91, "HISS": 0.97, "r²SCAN": 0.81}, "phonon_energy_meV": {"HSE06": 32, "DD-r²SCAN": 34, "HISS": 33, "r²SCAN": 33}, "Huang_Rhys_factor": {"HSE06": 22.0, "DD-r²SCAN": 22.0, "HISS": 24.0, "r²SCAN": 19.0}}, {"charge": 2, "net_spin_μB": 0, "structure_in_HSE06": "One Te lies between the sites, with 3 O at 2.16 to 2.65 Å and 4 Zr at 2.63 to 2.97 Å. A 3-fold site of O is empty, 1.42 Å from the Te.", "relaxation_energy_eV": {"HSE06": 0.98, "DD-r²SCAN": 0.99, "HISS": 1.08, "r²SCAN": 0.86}, "phonon_energy_meV": {"HSE06": 33, "DD-r²SCAN": 35, "HISS": 35, "r²SCAN": 34}, "Huang_Rhys_factor": {"HSE06": 24.0, "DD-r²SCAN": 24.0, "HISS": 27.0, "r²SCAN": 21.0}}], "electron_capture": {"reaction": "Te_O(+3) + e⁻ → Te_O(+2)", "centre": "attractive", "energy_released_eV": {"HSE06": 3.32, "DD-r²SCAN": 3.68, "HISS": 3.68, "r²SCAN": 2.85}, "Marcus's_barrier_eV": {"HSE06": 1.53, "DD-r²SCAN": 1.96, "HISS": 1.72, "r²SCAN": 1.22}, "emitted_light_eV": {"HSE06": 2.34, "DD-r²SCAN": 2.69, "HISS": 2.6, "r²SCAN": 1.99}, "its_width_at_0_K_eV": {"HSE06": 0.52, "DD-r²SCAN": 0.52, "HISS": 0.55, "r²SCAN": 0.49}, "absorbed_light_that_frees_the_carrier_eV": {"HSE06": 4.21, "DD-r²SCAN": 4.59, "HISS": 4.65, "r²SCAN": 3.66}, "doubts_on_the_cross_section": "In HSE06 the capture releases over three times its relaxation energy, where one vibration gives far too little, and other routes usually take over. An attractive centre often captures much faster through its hydrogen-like states.", "direct_multiphonon_cross_section_at_300_K_cm²": {"HSE06": "under 1e-24", "DD-r²SCAN": "under 1e-24", "HISS": "under 1e-24", "r²SCAN": 1.9e-23}, "in_HSE06": {"coupling_eV_per_u½Å": 0.009, "coupling_taken_at": "Te_O(+2)", "Sommerfeld_factor_at_300_K": 29.0}}, "hole_capture": {"reaction": "Te_O(+2) + h⁺ → Te_O(+3)", "centre": "repulsive", "energy_released_eV": {"HSE06": 1.97, "DD-r²SCAN": 2.33, "HISS": 2.46, "r²SCAN": 1.3}, "barrier_on_the_curves_eV": {"r²SCAN": 0.09}, "Marcus's_barrier_eV": {"HSE06": 0.29, "DD-r²SCAN": 0.5, "HISS": 0.5, "r²SCAN": 0.06}, "emitted_light_eV": {"HSE06": 1.08, "DD-r²SCAN": 1.42, "HISS": 1.49, "r²SCAN": 0.49}, "its_width_at_0_K_eV": {"HSE06": 0.48, "DD-r²SCAN": 0.49, "HISS": 0.49}, "absorbed_light_that_frees_the_carrier_eV": {"HSE06": 2.95, "DD-r²SCAN": 3.32, "HISS": 3.54, "r²SCAN": 2.16}, "doubts_on_the_cross_section": "With the coupling at Te_O(+2) instead, HSE06 gives under 1e-24 cm². A point charge overstates the repulsion of so heavy or weakly screened a carrier.", "direct_multiphonon_cross_section_at_300_K_cm²": {"HSE06": 2.7e-23, "DD-r²SCAN": "under 1e-24", "HISS": "under 1e-24", "r²SCAN": 1.1e-20}, "in_HSE06": {"coupling_eV_per_u½Å": 0.011, "coupling_taken_at": "Te_O(+3)", "Sommerfeld_factor_at_300_K": 2.9e-05, "coefficient_at_300_K_cm³_per_s": 1.7e-16, "cross_section_cm²": {"150 K": "under 1e-24", "450 K": 4.2e-22}, "its_activation_energy_near_300_K_eV": 0.17}}, "agreement_between_methods": {"the_level_lies": {"in the gap's lower half": "HSE06, DD-r²SCAN, HISS and r²SCAN"}, "the_lower_barrier_on_the_curves_is": {"the hole's": "HSE06, DD-r²SCAN, HISS and r²SCAN"}, "the_electron's_capture_is": {"inverted": "HSE06, DD-r²SCAN, HISS and r²SCAN"}, "the_hole's_capture_is": {"inverted": "HSE06, DD-r²SCAN, HISS and r²SCAN"}, "range_of_λ_among_the_hybrids_as_percent_of_its_mean": 10}, "atoms_in_HSE06": {"orbital_that_takes_the_carrier": "By Löwdin's projections at x = 0.5 and one k-point, which can make like atoms differ, it has 43% on Te1 (mostly p), 9% on O5 (mostly p), 9% on Zr1 (mostly d), 8% on O1 (mostly p) and 6% on O2 (mostly p), and 2% on the half of the atoms that is furthest from the defect.", "bonds_and_near_distances_that_change_most_Å_from_+3_to_+2": ["Zr1–Te1 2.971 → 2.864", "O1–Te1 2.062 → 2.163", "Zr2–Te1 3.058 → 2.970", "Zr6–O1 2.223 → 2.147", "Zr5–Te1 3.199 → 3.272", "Zr7–Te1 3.853 → 3.923"], "columns": "atom | place at x = 0, in Å from the defect's middle | move to x = 1, in Å | moments at x = 0 and 1, in μB | Bader charges likewise", "nearest_atoms": ["Te1 | -0.32 0.66 0.23 | 0.04 -0.12 0.00 | 0.39 0.00 | 0.69 0.23", "O1 | -0.05 2.04 -1.28 | -0.04 -0.01 -0.06 | 0.08 0.00 | -1.29 -1.31", "O2 | -0.15 0.13 2.28 | -0.04 -0.11 0.07 | 0.06 0.00 | -1.32 -1.32", "Zr1 | -1.61 -1.91 -0.54 | 0.03 0.01 0.01 | 0.10 0.00 | 2.62 2.59", "Zr2 | 1.22 -1.49 1.78 | 0.00 -0.01 0.01 | 0.02 0.00 | 2.69 2.67", "O3 | -0.59 -2.37 1.27 | 0.01 -0.07 0.01 | 0.02 0.00 | -1.35 -1.35", "O4 | 2.60 -0.25 0.62 | 0.02 0.00 0.02 | 0.01 0.00 | -1.41 -1.40", "Zr3 | 1.96 0.97 -1.12 | -0.02 0.03 0.02 | 0.04 0.00 | 2.56 2.55", "O5 | -0.65 2.84 1.42 | -0.11 0.16 0.10 | 0.13 0.00 | -1.31 -1.34", "O6 | 0.77 0.08 -2.62 | 0.00 0.01 -0.03 | 0.01 0.00 | -1.35 -1.35", "O7 | -2.73 -0.29 0.80 | -0.02 0.04 0.00 | 0.01 0.00 | -1.38 -1.37", "Zr4 | -2.05 1.31 2.23 | 0.06 0.02 -0.03 | 0.02 0.00 | 2.65 2.64", "O8 | -0.20 -3.16 -1.27 | 0.01 0.00 -0.01 | 0.00 0.00 | -1.33 -1.34", "Zr5 | -1.45 3.57 -0.47 | 0.02 -0.04 0.01 | 0.01 0.00 | 2.74 2.73", "Zr6 | -0.95 1.28 -3.17 | 0.00 0.01 0.00 | 0.01 0.00 | 2.74 2.74", "Zr7 | 1.09 3.93 1.68 | -0.04 0.00 0.01 | 0.01 0.00 | 2.74 2.73"]}, "curves_in_HSE06": {"columns": "x | Q in u½Å | the cell's energy in eV above its own minimum, of Te_O(+3) | of Te_O(+2). Brackets mark a point that the curve leaves out, as one charge's electrons are changing their state there or before it, and a dash one that wasn't obtained.", "points": ["-1.95 | -4.48 | 2.623 | (5.619)", "-1.44 | -3.31 | 1.404 | 4.047", "-0.95 | -2.18 | 0.605 | 2.659", "-0.47 | -1.08 | 0.145 | 1.523", "0.00 | 0.00 | 0.000 | 0.706", "0.25 | 0.57 | 0.040 | 0.396", "0.50 | 1.15 | 0.158 | 0.175", "0.75 | 1.72 | 0.352 | 0.044", "1.00 | 2.29 | 0.618 | 0.000", "1.45 | 3.32 | 1.264 | 0.138", "1.93 | 4.44 | 2.199 | 0.596", "2.44 | 5.59 | (3.360) | 1.397", "2.97 | 6.80 | – | 2.599"]}, "host_crystal": {"primitive_cell_Å": ["5.1534 0.0000 -0.0098", "0.0000 5.2249 0.0000", "-0.8617 0.0000 5.2606"], "supercell_matrix": [[-1, -2, -1], [1, -2, 1], [-2, 1, 1]], "nearest_image_Å": 12.5, "means_over_directions_in_r²SCAN": {"optical_permittivity": 4.86, "static_permittivity": 20.1, "mean_longitudinal_optical_phonon_meV": 87}, "masses_of_one_band_and_valley_in_HSE06": {"electron": {"density_of_states": 3.1, "harmonic_mean": 1.4}, "hole": {"density_of_states": 3.3, "harmonic_mean": 2.6}}}, "notes_on_the_results": {"notes_with_values_in_HSE06_unless_they_name_another_method": ["This Te_O(+3) lies 0.08 eV above the lowest that was found at that charge, which lies on site 1 of O's 2 kinds (4 Zr at a mean 2.21 Å in the crystal). The level between the two charges' lowest states, which needs a change of site, is at 2.05 eV from the valence band's edge.", "In Te_O(+3), Te has left its site.", "Te_O(+3) is never the lowest charge (a negative U), by at least 0.51 eV: +4 and +2 are equal at 2.56 eV from the valence band's edge, though their lowest states and its own aren't all on one kind of site.", "In Te_O(+2), Te has left its site."]}, "run_times": ["HSE06 relaxation and search for lower electronic states in our DFT code, 4 runs (144 atoms): 27 to 33 s each on one H200.", "HSE06 in our DFT code: both charges' relaxations, the points of both curves, and the searches for lower electronic states (144 atoms): 198 s on one H200.", "HSE06 relaxation of the perfect supercell, and band edges in the primitive cell, in our DFT code (144 atoms): 16 s on one H200.", "HSE06 electron–phonon couplings with the band edges in our DFT code (144 atoms): 134 s on one H200.", "DD-r²SCAN in our DFT code: both charges' relaxations, the points of both curves, and the searches for lower electronic states (144 atoms): 221 s on one H200.", "DD-r²SCAN relaxation of the perfect supercell, and band edges in the primitive cell, in our DFT code (144 atoms): 24 s on one H200.", "HISS in our DFT code: both charges' relaxations, the points of both curves, and the searches for lower electronic states (144 atoms): 220 s on one H200.", "HISS relaxation of the perfect supercell, and band edges in the primitive cell, in our DFT code (144 atoms): 33 s on one H200.", "r²SCAN in our DFT code: both charges' relaxations, the points of both curves, and the searches for lower electronic states (144 atoms): 776 s on 32 vCPUs (AMD EPYC).", "r²SCAN relaxation of the perfect supercell, and band edges in the primitive cell, in our DFT code (144 atoms): 12 s on 32 vCPUs (AMD EPYC)."]}